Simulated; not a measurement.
{"series": "The resistivity of foreign atoms between the sites of Ni", "what_changes": "the foreign element", "about": "These values are gathered from the members' own records, and the series may have further members that aren't given here. A pair of members is compared in the methods that have both. The methods disagree on it if two put it in opposite orders, each by more than any stated margin, and it's otherwise too close to tell if one is within that margin. Signs are counted likewise. A percentage is null where the mean size is within the margin. Agreement between methods doesn't show that they're right.", "quantities": [{"quantity": "the added resistivity in the dilute limit, in µΩ·cm per at.%, as a mean over directions", "methods_and_checks": ["The cold residual resistivity of a lone relaxed defect, by plane-wave PAW DFT, with no spin–orbit coupling. This method passed its lab check on elemental metals. The main method differed from the measured residual resistivities of 67 solutes and vacancies, in 12 elemental metals, by 30% on average, where our limit for passing is 35%. The 6 vacancies were off by a factor of 1.6 on average (5 too high), and the 12 solutes in cobalt by a factor of 1.6 on average (11 too low). The worst was a magnetic solute, too low by a factor of 4.9 in r²SCAN, but within a quarter in three other functionals. The main method differed from 6 less certain values, among them Ru's only two, by a factor of 2.3 on average. We found no measurement for Rh, Ir or a compound."], "members": [{"member": "H"}, {"member": "B"}, {"member": "C"}, {"member": "N"}, {"member": "O"}, {"member": "F"}, {"member": "P"}, {"member": "S"}, {"member": "Cl"}]}]}